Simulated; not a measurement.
{"formula": "Ba6AuP2N", "space_group": "P2_1/c", "property": "Mössbauer parameters", "of": {"nucleus": "197Au"}, "method": {"name": "r²SCAN+rVV10", "program": "dft", "known_error": "Those of linear gold(I) were 11 to 38% too small, and those of square-planar gold(III) up to 1.9 mm/s off, most of all where the measured one is near zero."}, "notes": ["Spin–orbit coupling is left out, which can move the gradients at and beside Au. In our tests it moved some heavy elements' by next to nothing, and Bi's in Bi₂Se₃ by over half.", "The line was fitted to shifts from −1.47 to +2.45 mm/s, so one outside that range may be further off."], "caution": "The crystal's structure or ground state is in some doubt; see the notes after the results.", "values": {"sites": {"Au": {"isomer_shift_mm_per_s": null, "quadrupole_splitting_mm_per_s": -4.48, "Vzz_1e21_V_per_m2": -42.0, "asymmetry": 0.19, "Vzz_axis": "at 72° to its shortest bond (to Ba)"}}}, "structure": {"cell": {"a": 7.584, "b": 8.354, "c": 12.709, "beta": 122.48}, "sites": [["Ba", "4e", 0.139, 0.1684, 0.4371], ["Ba", "4e", 0.2704, 0.7078, 0.4206], ["Ba", "4e", 0.4305, 0.0654, 0.2757], ["Au", "2a", 0, 0, 0], ["P", "4e", 0.1876, 0.1006, 0.7378], ["N", "2d", 0.5, 0, 0.5]], "relaxed_in": "r²SCAN+rVV10", "starting_structure": "a calculated one from the Alexandria database"}, "ground_state": {"method": "r²SCAN+rVV10", "program": "dft", "energy_above_hull_meV_per_atom": 79, "magnetic_order": "none"}, "notes_on_the_results": {"notes": ["The parameters are for atoms at rest. Velocities are for the γ ray of 77.3 keV. The splitting has the sign of eQVzz, for the ground level's tabulated quadrupole moment Q of +547 mb (Stone, IAEA, INDC(NDS)-0833, 2021).", "At Au the isomer shift comes out as +8.93 mm/s.", "By Löwdin's projections in the DFT code, Au's d orbitals hold 9.70 electrons, and dxy + dx²−y² − (dxz + dyz)/2 − dz² is +0.01, with z along the axis of Vzz. These counts move charge from anions to cations, so they compare only between sites with like neighbours, and to about 0.03 electron. A positive imbalance makes Vzz more positive, but uneven p orbitals, which aren't counted, often outweigh it.", "The isomer shift is against a source in Pt, from the density at the nucleus by a straight line that is fitted to the measured shifts of 12 sites. It misses those by nearly a fifth of their range, so the shift isn't given as a value.", "The remaining notes are on the crystal's structure and ground state.", "The ground state's bands, in r²SCAN+rVV10, touch or overlap only slightly, and that functional can close a real gap."]}, "run_times": {"this_property": ["r²SCAN+rVV10 single point with electric field gradients (20 atoms, 280 k-points): 77 s on 16 vCPUs (Intel Xeon).", "r²SCAN+rVV10 single point with electric field gradients on a coarser k-mesh as a check (20 atoms, 140 k-points): 1.7 min on 4 vCPUs (Intel Xeon).", "r²SCAN+rVV10 single point (20 atoms, 140 k-points): 66 s on 16 vCPUs (Intel Xeon).", "Together these used 45 vCPU-minutes."]}}